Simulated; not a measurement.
{"formula": "V6Mo3Cr", "space_group": "P2_1/m", "property": "relaxed structure and formation energy", "method": {"name": "r²SCAN", "program": "dft", "known_error": "On magnetic metals in our tests, it missed measured formation enthalpies by 0.08 eV per atom and volumes by 2% on average. Its competing phases and elements may have used any of our builds. Put on one zero, their energies agreed within 0.13 meV per atom in nine of ten, but about one magnetic run in fifty ended in another state."}, "notes": ["A learned potential took the relaxation's first steps, and DFT finished it. No distortion of lower symmetry was looked for, except any that an order of spins or orbitals brings, so the crystal may be unstable against one.", "The hull is built from a list of measured and predicted phases of these elements, in the same method. Most of those were relaxed by a learned potential and then loosely by DFT, which in a few left the potential's cell as it was.", "In our tests the cohesive energies of 22 transition metals missed by 0.4 eV per atom on average, and a compound carries its elements' errors in proportion.", "The states at the Fermi level are averaged over about 0.1 eV.", "A label such as V1 counts that element's sites, in the structure's order.", "The formation energy is relative to bcc V, bcc Mo and antiferromagnetic bcc Cr.", "Our list of phases has no other structure of this formula, so none was compared.", "r²SCAN puts the magnetic metals Cr, Fe and Co too low in energy beside many of their compounds, so one that has been made can seem unstable, most of all where that element is among its competing phases. In our tests, the formation energies of CoSb, Co₂P, Zr₂Co, HfCo₂, FeGe, FeSi and Cr₃Si lay about 0.1 to 0.2 eV per atom above measured ones, but those of Pt's alloys with Cr or Fe (CrPt₃, FePt, FePt₃ and Fe₃Pt) lay about as far below.", "r²SCAN can give a metal moments that are too large, or that the real one lacks, and can choose the wrong order."], "values": {"formation_energy_eV_per_atom": -0.063, "energy_above_hull_meV_per_atom": 31, "cohesive_energy_eV_per_atom": 4.9, "band_gap_eV": 0.0, "states_at_fermi_level_per_eV_per_atom": 0.89, "unenhanced_sommerfeld_coefficient_mJ_per_K2_per_mol_of_atoms": 2.1, "density_g_per_cm3": 7.75, "volume_Å3_per_atom": 13.82, "magnetic_order": "ferrimagnetic", "kind_of_order_is_decided_in_this_method": true, "net_moment_μB_per_formula_unit": 0.42, "dimensions_of_bonding": 3, "is_polar": false, "nearest_neighbours_Å": {"V–Cr": 2.57, "V–Mo": 2.58, "V–V": 2.58}, "neighbours": {"V1": "4 Mo (1 at 2.58, 2 at 2.59 and 1 at 2.60 Å), 9 V at 2.60 to 3.06 Å and 1 Cr at 2.65 Å", "V2": "8 V at 2.58 to 2.72 Å, 2 Cr at 3.00 Å and 4 Mo (1 at 3.00, 1 at 3.01 and 2 at 3.02 Å)", "V3 and V6": "3 Cr at 2.57 to 2.60 Å, 7 V (1 at 2.58 to 2.60 and 6 at 2.95 to 3.05 Å) and 4 Mo at 2.60 to 2.71 Å", "V4": "7 Mo at 2.61 to 2.70 Å and 7 V (1 at 2.68 and 6 at 3.03 to 3.05 Å)", "V5": "5 Mo at 2.59 to 2.69 Å, 8 V (2 at 2.59 and 6 at 3.01 to 3.05 Å) and 1 Cr at 2.62 Å", "Mo1": "8 V at 2.60 to 2.69 Å, 1 Cr at 3.00 Å and 5 Mo (2 at 3.03, 2 at 3.06 and 1 at 3.08 Å)", "Mo2": "9 V (8 at 2.59 to 2.68 and 1 at 3.01 Å), 1 Cr at 3.02 Å and 4 Mo at 3.03 Å", "Mo3": "11 V at 2.58 to 3.02 Å and 3 Mo (2 at 3.06 and 1 at 3.08 Å)", "Cr": "10 V (8 at 2.57 to 2.65 and 2 at 3.00 Å), 2 Cr at 2.99 Å and 2 Mo at 3.00 and 3.02 Å"}, "lowest_mixture_of_other_formulas": [{"formula": "V3Mo2", "space_group": "R-3m", "share_of_atoms": 0.72, "formation_energy_eV_per_atom": -0.121, "structure_is_by_analogy": true}, {"formula": "V14Mo", "space_group": "P-1", "share_of_atoms": 0.18, "formation_energy_eV_per_atom": -0.04, "structure_is_from": "our own calculations"}, {"formula": "Cr", "share_of_atoms": 0.1}], "energy_above_that_mixture_meV_per_atom": 31}, "structure": {"cell": {"a": 7.418, "b": 4.225, "c": 9.188, "beta": 106.24}, "sites": [["V", "2e", 0.0497, 0.25, 0.3974], ["V", "2e", 0.1485, 0.25, 0.7059], ["V", "2e", 0.2442, 0.25, 1.0008], ["V", "2e", 0.4504, 0.25, 0.6008], ["V", "2e", 0.6514, 0.25, 0.1968], ["V", "2e", 0.8544, 0.25, 0.803], ["Mo", "2e", 0.3461, 0.25, 0.2999], ["Mo", "2e", 0.5492, 0.25, 0.8992], ["Mo", "2e", 0.757, 0.25, 0.4964], ["Cr", "2e", 0.9504, 0.25, 0.0975]], "relaxed_in": "r²SCAN", "before_relaxation": {"source": "a calculated one from the Alexandria database", "space_group": "P2_1/m", "cell": {"a": 7.415, "b": 4.283, "c": 9.099, "beta": 105.59}, "sites": [["V", "2e", 0.0482, 0.25, 0.395], ["V", "2e", 0.1476, 0.25, 0.7059], ["V", "2e", 0.2391, 0.25, 0.9994], ["V", "2e", 0.4504, 0.25, 0.602], ["V", "2e", 0.6554, 0.25, 0.1959], ["V", "2e", 0.8577, 0.25, 0.8067], ["Mo", "2e", 0.3467, 0.25, 0.2987], ["Mo", "2e", 0.5493, 0.25, 0.8997], ["Mo", "2e", 0.7562, 0.25, 0.4974], ["Cr", "2e", 0.9494, 0.25, 0.099]]}}, "notes_on_the_results": {"notes": ["The relaxed crystal is itself among the listed phases, one from Alexandria."]}, "run_times": {"relaxation_and_ground_state": ["The learned potential PET-OMat, first guess at the structure, which DFT may not use (20 atoms): 10 s on 4 vCPUs (AMD EPYC).", "r²SCAN single point (20 atoms, 36 k-points, spin-polarised): 2.7 min on 4 vCPUs (Intel Xeon).", "r²SCAN single point, 2 runs (20 atoms, spin-polarised, light settings): 83 s (144 k-points) and 8.9 min (168 k-points) on 16 vCPUs (AMD EPYC).", "r²SCAN single point (40 atoms, 96 k-points, spin-polarised, light settings): 30 min on 32 vCPUs (Intel Xeon).", "r²SCAN relaxation, 9 runs: from 24 s (20 atoms, 144 k-points, 7 steps) to 3.5 min (20 atoms, 320 k-points, spin-polarised, 5 steps) on 16 vCPUs, summing to 14 min.", "r²SCAN single point, 29 runs: from 13 s (20 atoms, 168 k-points, light settings) to 93 s (20 atoms, 168 k-points, spin-polarised, light settings) on 16 vCPUs, summing to 20 min.", "r²SCAN single point with band energies (20 atoms, 320 k-points, bands at 251 k-points, spin-polarised): 1.7 min on 16 vCPUs (Intel Xeon).", "Together these used 29 vCPU-hours."]}}